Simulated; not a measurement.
{"formula": "SrNiRhGe2", "space_group": "I-4m2", "property": "magnetic moments under pressure", "method": {"name": "r²SCAN, from cells of slightly less and more volume with the shape and atoms relaxed, at 0 K", "program": "dft", "known_error": "In our tests of r²SCAN on three strongly magnetic metals, the net moment's fall with pressure was within 12% of the measured one in two of them, but three times too small in YFe₂, and in 29 crystals whose d ln m/d ln V was 1 or more, another meta-GGA found no magnetic order in half, and typically differed by a factor of two in the rest."}, "caution": "Some of these results are doubtful; see the notes after them.", "values": {"log_moment_slope_with_log_volume": 1.38, "hydrostatic_bulk_modulus_GPa": 77.5}, "structure": {"cell": {"a": 4.142, "c": 10.789}, "sites": [["Sr", "2a", 0, 0, 0], ["Ni", "2c", 0, 0.5, 0.25], ["Rh", "2d", 0, 0.5, 0.75], ["Ge", "4e", 0, 0, 0.3657]], "relaxed_in": "r²SCAN", "starting_structure": "a calculated one from the Open Quantum Materials Database"}, "ground_state": {"method": "r²SCAN", "program": "dft", "energy_above_hull_meV_per_atom": 47, "magnetic_order": "antiferromagnetic", "kind_of_order_is_decided_in_this_method": false}, "notes_on_the_results": {"notes": ["With 2% less and more volume (steps of 0.02 in ln V), and the shape and atoms relaxed, in the same magnetic order, the pressure changes by +1.67 and −1.43 GPa, which is a bulk modulus of 77.5 GPa. Each 1% of volume changes a by 0.21% and c by 0.57%.", "The integral of the spin density's size, which is 0.13 μB per atom, changes by −3.16% when squeezed and by +2.36% when stretched, so d ln m/d ln V is 1.38.", "Its elastic constants didn't settle whether the structure is mechanically stable, and these results are for it with its symmetry kept.", "The remaining notes are on the crystal's structure and ground state.", "The magnetic order is undecided, since the lowest states are too close to rank with confidence. DFT often gives a metal weak moments that the real one lacks, so this one's may not be real."]}, "run_times": {"this_property": ["r²SCAN relaxation in a fixed cell, 5 runs (10 atoms, 486 k-points, spin-polarised): from 10 s (1 step) to 31 s (3 steps) on 16 vCPUs, summing to 1.8 min."]}}